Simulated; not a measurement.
{"formula": "GaAlN2", "space_group": "P3m1", "property": "point defect", "of": {"defect": "Ga on Al's site"}, "method": {"name": "HSE06 supercell at one k-point, with the atoms held where r²SCAN left them after a search in PBEsol, and corrected for its size", "program": "VASP 6.6.1, with our DFT code for the band gap and the permittivities, and pydefect 0.10.1 for the correction", "known_error": "This sort of defect wasn't checked systematically, but donors' levels deeper than 0.1 eV were 0.3 eV from measured ones on average, and anion vacancies' 0.5 eV."}, "notes": ["Charges from +2 to −2 were calculated, in a supercell of 64 atoms whose images lie 9.8 Å apart. There, at one mean-value k-point, away from Γ, VASP relaxed 13 defect structures with PBEsol, and then, with r²SCAN, the best at each charge that the defect held. A relaxation stops, often at its first step in the second functional, once it is predicted to gain under 4 meV more in the first or 8 meV in the second, and that gain is counted. One that runs out of steps may have up to 50 meV left. The size correction (after Kumagai and Oba) uses a static permittivity of 8.6 to 9.7 by axis.", "VASP then ran HSE06 on one of the defect's structures and on the perfect cell, with the atoms held. Those are the states that were stable in r²SCAN or might become so, and the hybrid hasn't tested any other charge. The valence-band top is the perfect cell's highest level, moved by r²SCAN's step from its k-point to the true top, and the gap of 4.2 eV is HSE06's by our DFT code.", "An electron that might trap itself beside it wasn't sought. Only the nearest neighbours are listed, so longer bonds may be left out.", "The remaining notes are on the crystal's structure and ground state.", "The gap in r²SCAN is typically 20 to 30% too narrow, by our tests."], "caution": "Some of these results are doubtful; see the notes after them.", "values": {"host_band_gap_eV": 4.21, "stable_charges": [0], "transition_levels": []}, "structure": {"cell": {"a": 3.143, "c": 5.093}, "sites": [["Ga", "1a", 0, 0, 0], ["Al", "1b", "1/3", "2/3", 0.498], ["N", "1a", 0, 0, 0.3851], ["N", "1b", "1/3", "2/3", 0.8698]], "relaxed_in": "r²SCAN", "starting_structure": "a calculated one from the Materials Project"}, "ground_state": {"method": "r²SCAN", "program": "our DFT code", "energy_above_hull_meV_per_atom": 8, "magnetic_order": "none"}, "notes_on_the_results": {"notes": ["The defect is neutral at every Fermi level, with no level found in the gap. No positive state was found to be stable in the gap. No negative state was found to be stable in the gap.", "Counting from the valence-band top, the study from r²SCAN's energies, in the same gap, has no level in the gap.", "At a charge of 0, it has 4 N at 1.96 Å, where Al had 4 N at 1.90 Å.", "HSE06 often makes so wide a gap too narrow, by a few tenths of an eV or, in the widest, by over 2 eV, so levels may lie further from one edge or both than is given, and one just inside the true gap may be missed."]}, "run_times": {"this_property": ["Our DFT code, r²SCAN single point (4 atoms, 243 k-points): 3 s on 4 vCPUs (AMD EPYC 9R45).", "Our DFT code, HSE06 single point (4 atoms, 144 k-points): 5 s on 16 vCPUs (AMD EPYC).", "Our DFT code, r²SCAN single point with band energies (4 atoms, 450 k-points, bands at 4 k-points): 4 s on 4 vCPUs (AMD EPYC).", "Our DFT code, r²SCAN DFPT Γ-point phonons, permittivity and Born charges with their ground state (4 atoms, 243 k-points, further k-points of its own for the field's response): 25 s on 4 vCPUs (Intel Xeon Platinum 8259CL).", "pydefect, finite-size charge corrections, 12 runs: 2 to 3 s each on 4 vCPUs, summing to 27 s.", "Its runs, timed or not, include those on the perfect crystal, and the semilocal search for the defect's structures."]}}